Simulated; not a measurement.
{"formula": "SrAg2F6", "space_group": "P2_1/m", "property": "relaxed structure and formation energy", "method": {"name": "r²SCAN", "program": "dft", "known_error": "On oxides and halides in our tests, it missed measured formation enthalpies by 0.07 eV per atom and volumes by 1% on average. Its competing phases and elements may have used any of our builds. Put on one zero, their energies agreed within 0.13 meV per atom in nine of ten, but about one magnetic run in fifty ended in another state."}, "notes": ["A learned potential took the relaxation's first steps, and DFT finished it. No distortion of lower symmetry was looked for, except any that an order of spins or orbitals brings, so the crystal may be unstable against one.", "The hull is built from a list of measured and predicted phases of these elements, in the same method. Most of those were relaxed by a learned potential and then loosely by DFT, which in a few left the potential's cell as it was.", "In our tests the cohesive energies of 22 transition metals missed by 0.4 eV per atom on average, and a compound carries its elements' errors in proportion.", "A label such as F1 counts that element's sites, in the structure's order.", "The formation energy is relative to fcc Ag, fcc Sr (ferromagnetic in r²SCAN, unlike the real metal; the moments lower that metal by about 8 meV per Sr atom) and F₂ molecules.", "Our list of phases has no other structure of this formula, so none was compared.", "r²SCAN can choose the wrong magnetic order, or give one to a crystal that really has none."], "caution": "Some of these results are doubtful; see the notes after them.", "structure": {"cell": {"a": 4.004, "b": 11.922, "c": 5.651, "beta": 98.4}, "sites": [["Ag", "4f", 0.2285, 0.0891, 0.2034], ["Sr", "2e", 0.7296, 0.25, 0.6839], ["F", "2e", 0.1778, 0.25, 0.3936], ["F", "2e", 0.2754, 0.25, 0.9208], ["F", "4f", 0.2196, 0.5781, 0.0529], ["F", "4f", 0.313, 0.5839, 0.5793]], "relaxed_in": "r²SCAN", "before_relaxation": {"source": "a calculated one from the Alexandria database", "space_group": "P-31m", "cell": {"a": 6.008, "c": 4.887}, "sites": [["Ag", "2c", "1/3", "2/3", 0], ["Sr", "1b", 0, 0, 0.5], ["F", "6k", 0.3472, 0, 0.2257]]}}, "values": {"formation_energy_eV_per_atom": -2.243, "energy_above_hull_meV_per_atom": 66, "cohesive_energy_eV_per_atom": 3.67, "band_gap_eV": 1.1, "gap_is_direct": false, "least_direct_gap_eV": 1.2, "density_g_per_cm3": 5.19, "volume_Å3_per_atom": 14.82, "magnetic_order": "antiferromagnetic", "kind_of_order_is_decided_in_this_method": true, "net_moment_μB_per_formula_unit": 0.0, "dimensions_of_bonding": 3, "is_polar": false, "nearest_neighbours_Å": {"Ag–F": 2.05, "Sr–F": 2.39}, "neighbours": {"Ag": "7 F (4 at 2.05 to 2.22 and 3 at 2.52 to 2.82 Å) [1 more F at 2.95 Å]", "Sr": "8 F at 2.39 to 2.60 Å [SrF₈ cube]", "F1": "2 Ag at 2.22 Å (119° apart) and 2 Sr at 2.55 and 2.60 Å", "F2": "2 Sr at 2.39 and 2.41 Å and 2 Ag at 2.52 Å", "F3": "3 Ag (1 at 2.14, 1 at 2.17 and 1 at 2.82 Å, the nearest two 107° apart) and 1 Sr at 2.52 Å", "F4": "2 Ag at 2.05 and 2.64 Å and 1 Sr at 2.47 Å"}, "shortest_distances_of_other_pairs_Å": {"Ag–Ag": 3.45, "Ag–Sr": 3.67}, "lowest_mixture_of_other_formulas": [{"formula": "SrAgF4", "space_group": "I4/mcm", "share_of_atoms": 0.667, "formation_energy_eV_per_atom": -2.799, "structure_is_by_analogy": true}, {"formula": "AgF2", "space_group": "Pbca", "share_of_atoms": 0.333, "formation_energy_eV_per_atom": -1.328, "structure_is_from": "the Materials Project"}], "energy_above_that_mixture_meV_per_atom": 66}, "notes_on_the_results": {"notes": ["The crystal's relaxation began in space group P-31m with 9 atoms in the primitive cell, and didn't keep that symmetry.", "Through its 7 F, Ag shares edges with 5 Ag and 4 Sr, and a corner with 1 Sr. Through its 8 F, Sr shares edges with 8 Ag and 2 Sr, and corners with 2 Ag.", "Against the structure on which the magnetic orders were first compared, the lowest one's relaxation strains the crystal by up to 36.2% and shifts atoms by up to 1.29 Å.", "The band gap is indirect, from the zone-boundary point k = (0, 0, 0.5) to the zone-boundary point k = (0.5, 0, 0). The least direct gap lies at a point near k = (0.39, 0, −0.15). Here k is in the reciprocal axes of the conventional cell.", "Without a U, the gap in r²SCAN of a compound with moments on an open d shell can be several times too narrow."]}, "run_times": {"relaxation_and_ground_state": ["The learned potential PET-MAD, first guess at the structure, which DFT may not use (9 atoms): 16 s on 4 vCPUs (AMD EPYC).", "r²SCAN single point, 12 runs (9 atoms): from 8 s (252 k-points, light settings) to 18 s (336 k-points, spin-polarised, light settings) on 4 vCPUs (AMD EPYC), summing to 2.6 min.", "r²SCAN single point, 26 runs (spin-polarised): from 7 s (18 atoms, 108 k-points, light settings) to 1.7 min (36 atoms, 192 k-points) on 16 vCPUs (AMD EPYC), summing to 10 min.", "r²SCAN relaxation, 12 runs (spin-polarised): from 4 s (18 atoms, 32 k-points, 2 steps) to 80 s (36 atoms, 40 k-points, 26 steps) on 16 vCPUs (AMD EPYC), summing to 4.9 min.", "r²SCAN single point with band energies, 2 runs (18 atoms, 140 k-points, spin-polarised): 34 s (bands at 41 k-points) and 56 s (bands at 110 k-points) on 16 vCPUs (AMD EPYC).", "Together these used 4.6 vCPU-hours."]}}